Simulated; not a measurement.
{"material": "amorphous Si₂N₂O", "defect": "Ti in place of Si", "method": "These results are calculated by density functional theory, in the hybrid HSE06 unless a key names another functional. The film is modelled by 6 periodic cells, with no surface, which were chosen from 32 for a low energy, a wide gap and few dangling bonds. First the learned potential PET-MAD-S 1.6 quenched 1 from the melt at about 60 K/ps, with springs to keep hot anions from pairing; learned NEP potentials quenched 5 from the melt at about 4 K/ps and a chosen density, with springs against gas molecules, and the learned PET-MAD-S 1.6 annealed those. r²SCAN then aged each by keeping whichever of over 100 local disturbances lowered it, and r²SCAN+rVV10 relaxed it to zero stress. Plain r²SCAN then relaxed its atoms once more. Each site is a random Si atom of a cell. The film only relaxes about the defect, and isn't melted or annealed with it, so an impurity that was there during growth may be bonded otherwise. Our plane-wave PAW DFT code relaxed each charge at fixed volume and spin, first in r²SCAN (500 eV) from distorted starts and from the neighbouring charges' structures, and then in HSE06 (450 eV) from the best of those, at the k-point (¼, ¼, ¼), with Γ too for the band edges. Spin–orbit coupling and zero-point motion are left out. Charged cells have Kumagai and Oba's correction, and vertical levels that of Gake et al., both in our own code, with the film's dielectric constants from perturbation theory in r²SCAN, at Γ in one to three of its cells.", "known_error": "In our tests, mostly on vacancies, H and main-group guests in oxides and nitrides, a site's thermodynamic level in HSE06 moved by 0.05 eV in VASP at the same structures (root mean square), by 0.2 in a cell four times as large, and by 0.2 with 60% more starts, which moved a mean of six sites by 0.1. Most hardly moved, and a few by 1 eV or more. Those starts moved HSE06's vertical levels by 0.4 eV, and formation energies in both HSE06 and r²SCAN by 0.2, apart from two sites in Si₃N₄. Where we compared them, HSE06's gaps of such cells lay from about 1.5 eV under measured ones (SiO₂ and AlN) to about 1 over (Nb₂O₅), so whether a level near an edge is in a real film's gap isn't settled.", "check_against_measurements": "We found no measured level of an identified defect in an amorphous nitride. In HSE06, eleven vertical levels in amorphous oxides were 0.9 eV from measured absorption, photoemission and detrapping energies (root mean square), which misses our bar of 0.6, though an absorption also has the attraction that these leave out. The error in a change was 1.2 eV, against 2.1 for predicting none. HSE06's thermodynamic levels in two silicate glasses failed against redox potentials in melts: under 80% of pairs were in order, and changes were worse than predicting none. A melt compensates each charge and these cells don't, and the errors follow the defect's charge, by about 1 eV for each unit.", "definitions": "A level is the Fermi level at which two relaxed charges are equal in energy, whatever barrier lies between them. A vertical level keeps the atoms of its first charge, and has no attraction between electron and hole. Each method's edges are its own highest filled and lowest empty levels of the same cell with nothing added. They can be tail states, and they and the film's own traps can lie on the miscoordinated atoms that a fast quench leaves. U is the level at which a charge gains an electron less that at which it loses one. It is given only at sites where every carrier is on or beside the defect, and the spin on the Ti changes in both steps with no bond between anions made or broken, so its mean needn't be the difference of the mean levels. A carrier counts as spread if under about half of it lies in a sphere of 15 atoms' volume. So small a cell can't hold a shallow, hydrogen-like state. A state with no unpaired electron is spin-restricted. Each method has its own state of each charge, which is the lowest that it found, except that one with a spread carrier has to be 0.7 eV lower to count, and one with a carrier trapped elsewhere 0.5 eV. Charges that weren't tried can be lower, as the film itself can trap further carriers. A bond is any contact within 0.45 Å of the covalent radii's sum that no third atom bridges at over 80°. Formation energies have the Fermi level at the method's own valence edge, and exchange atoms with ω-Ti and Si. They leave out what the glass itself gained, where undoing the defect shows a gain. If the Ti held all the change, its formal valence would be the charge plus 4. An atom's spin or share is that in its Voronoi cell.", "charges_tried": ["+1", "0", "−1", "−2"], "site": "4 of 6", "place_angstrom": [4.01, 2.37, 2.79], "bonds_of_the_Si_that_was_there_in_r2scan": "O at 1.67, N at 1.69, N at 1.72, N at 1.73 Å", "the_host_cells_atoms_by_number_of_bonds_in_r2scan": {"N": {"2": 1, "3": 42, "4": 1}, "O": {"2": 21, "3": 1}, "Si": {"4": 43, "5": 1}}, "structure_before_relaxing_made_from_the_r2scan_host": {"lattice_angstrom": [[10.914, -0.054, 0.13], [-0.053, 10.966, 0.241], [0.13, 0.241, 10.804]], "positions_angstrom": {"N1": [7.07, 7.89, 7.65], "N2": [8.35, 8.56, 3.06], "N3": [9.15, 5.31, 3.82], "N4": [4.66, 2.95, 1.29], "N5": [0.16, 7.31, 9.92], "N6": [0.18, 7.77, 3.77], "N7": [9.4, 1.36, 2.13], "N8": [4.72, 7.59, 9.45], "N9": [7.15, 4.11, 5.3], "N10": [1.96, 6.48, 0.44], "N11": [10.13, 6.5, 1.86], "N12": [2.48, 6.41, 8.42], "N13": [0.32, 10.53, 9.38], "N14": [7.04, 9.57, 5.29], "N15": [10.69, 0.41, 7.08], "N16": [4.58, 2.88, 9.33], "N17": [0.65, 8.8, 1.21], "N18": [1.11, 5.06, 3.79], "N19": [4.57, 0.67, 7.57], "N20": [6.7, 1.43, 5.86], "N21": [6.26, 9.37, 9.93], "N22": [10.74, 10.15, 3.73], "N23": [9.74, 8.45, 8.15], "N24": [2.72, 9.41, 2.91], "N25": [6.81, 4.29, 10.28], "N26": [9.08, 0.67, 4.9], "N27": [0.22, 2.04, 4.36], "N28": [8.83, 8.58, 10.92], "N29": [4.14, 2.86, 6.56], "N30": [2.09, 1.67, 8.58], "N31": [4.63, 4.91, 4.65], "N32": [6.81, 4.12, 2.55], "N33": [9.22, 5.74, 6.67], "N34": [9.28, 2.9, 6.58], "N35": [4.42, 7.42, 1.33], "N36": [1.86, 0.17, 0.3], "N37": [9.03, 4.03, 0.93], "N38": [4.16, 11.0, 5.42], "N39": [3.83, 0.69, 2.48], "N40": [4.1, 5.25, 10.42], "N41": [7.07, 0.14, 3.15], "N42": [5.15, 9.08, 3.41], "N43": [2.75, 3.19, 3.56], "N44": [4.99, 5.14, 7.8], "O45": [4.12, 9.87, 0.55], "O46": [9.26, 8.27, 5.68], "O47": [2.71, 5.19, 6.16], "O48": [7.08, 1.91, 0.96], "O49": [8.5, 10.62, 9.13], "O50": [2.2, 10.32, 7.25], "O51": [0.53, 4.55, 7.42], "O52": [0.39, 3.21, 2.02], "O53": [0.66, 7.03, 6.59], "O54": [3.16, 6.91, 3.8], "O55": [2.4, 3.08, 10.89], "O56": [7.64, 10.5, 0.95], "O57": [7.62, 6.35, 1.67], "O58": [9.33, 3.99, 8.99], "O59": [6.92, 3.19, 7.84], "O60": [5.27, 2.46, 3.88], "O61": [7.24, 6.82, 5.12], "O62": [8.61, 6.26, 9.69], "O63": [4.64, 9.01, 7.33], "O64": [10.91, 2.27, 10.65], "O65": [2.31, 8.95, 9.78], "O66": [3.49, 5.1, 2.18], "Si67": [10.14, 1.57, 5.9], "Si68": [4.92, 8.69, 10.79], "Si69": [10.18, 0.81, 3.57], "Si70": [3.12, 10.66, 1.51], "Si71": [9.83, 4.28, 7.47], "Si72": [10.1, 2.67, 1.21], "Si73": [4.06, 10.4, 3.85], "Si74": [8.49, 4.71, 10.17], "Si75": [4.24, 4.56, 6.29], "Si76": [7.34, 8.14, 6.09], "Si77": [5.95, 3.99, 4.05], "Si78": [0.45, 7.12, 0.78], "Si79": [3.76, 2.05, 8.1], "Si80": [3.02, 5.13, 3.75], "Si81": [7.46, 0.29, 4.84], "Si82": [9.49, 7.61, 9.65], "Si83": [1.08, 3.31, 3.5], "Si84": [1.27, 9.93, 10.63], "Si85": [4.96, 1.43, 6.0], "Si86": [6.85, 9.4, 3.58], "Si87": [3.91, 3.59, 10.72], "Si88": [3.82, 10.33, 7.02], "Si89": [7.53, 2.85, 6.39], "Si90": [1.83, 7.37, 9.63], "Si91": [4.12, 6.09, 8.93], "Si92": [8.19, 5.49, 5.26], "Si93": [9.91, 10.19, 8.44], "Si94": [7.82, 0.76, 1.75], "Si95": [9.74, 8.76, 4.12], "Si96": [0.96, 9.08, 2.88], "Si97": [5.79, 8.5, 8.45], "Si98": [8.3, 4.97, 2.28], "Si99": [8.69, 7.56, 1.66], "Si100": [5.88, 3.93, 8.82], "Si101": [3.5, 6.02, 0.91], "Si102": [1.57, 5.78, 7.13], "Si103": [6.31, 3.32, 1.07], "Si104": [1.55, 1.88, 10.25], "Si105": [3.93, 7.98, 2.88], "Si106": [10.0, 7.32, 6.88], "Si107": [7.79, 9.88, 10.4], "Si108": [1.26, 0.34, 7.84], "Si109": [10.73, 6.05, 3.49], "Ti110": [4.01, 2.37, 2.79]}}, "gap_in_hse06_ev": 4.78, "gap_in_r2scan_ev": 3.81, "levels": [{"charges": "+1/0", "above_valence_edge_in_hse06_ev": 0.37, "below_conduction_edge_in_hse06_ev": 4.41, "above_valence_edge_in_r2scan_ev": -0.16, "notes_on_hse06": ["Here the spin changes on the atoms beside the Ti, and hardly on the Ti itself."]}, {"charges": "0/−1", "above_valence_edge_in_hse06_ev": 3.06, "below_conduction_edge_in_hse06_ev": 1.72, "above_valence_edge_in_r2scan_ev": 2.65}, {"charges": "−1/−2", "above_valence_edge_in_hse06_ev": 4.47, "below_conduction_edge_in_hse06_ev": 0.31, "above_valence_edge_in_r2scan_ev": 3.76, "notes_on_hse06": ["Here a carrier lies mainly on the film's atoms beyond the defect's first neighbours at charge −2, in a trap that the film has anyway or that the defect made."]}], "vertical_levels": [{"from_charge": "+1", "to_charge": "0", "above_valence_edge_in_hse06_ev": 1.51, "below_conduction_edge_in_hse06_ev": 3.27}, {"from_charge": "0", "to_charge": "−1", "above_valence_edge_in_hse06_ev": 4.29, "below_conduction_edge_in_hse06_ev": 0.49}, {"from_charge": "−1", "to_charge": "0", "above_valence_edge_in_hse06_ev": 2.03, "below_conduction_edge_in_hse06_ev": 2.75}], "states_in_hse06": [{"charge": "+1", "unpaired_electrons": 1, "carriers": "on or beside the defect", "lowest_of_the_charges_tried_at_fermi_levels": "below 0.37 eV", "formation_energy_in_r2scan_ev": 0.26, "correction_included_in_hse06_ev": 0.35, "bonds_of_the_added_Ti": "O at 1.79, N at 1.82, N at 1.86, N at 1.97, O at 2.65 Å", "atoms_with_most_spin": [{"atom": "N43", "spin": 0.79, "from_the_added_atom_angstrom": 2.0, "bonds": "Si at 1.73, Ti at 1.97, Si at 1.99 Å"}], "unpaired_electrons_tried_in_either_method": [1], "starts": {"HSE06": 3, "r²SCAN": 14}, "largest_force_ev_per_angstrom": 0.009, "relaxed_positions_of_atoms_that_moved_over_0.15_angstrom": {"N4": [4.81, 2.97, 1.18], "N35": [4.4, 7.26, 1.38], "N39": [3.89, 0.56, 2.38], "N43": [2.6, 3.27, 3.77], "O45": [4.08, 9.68, 0.53], "O55": [2.53, 2.9, 11.03], "O66": [3.34, 4.93, 2.31], "Si68": [4.94, 8.53, 10.83], "Si80": [2.97, 5.22, 3.95], "Si83": [0.89, 3.42, 3.6], "Si101": [3.43, 5.87, 0.99], "Si103": [6.45, 3.35, 1.02]}}, {"charge": "0", "unpaired_electrons": 0, "lowest_of_the_charges_tried_at_fermi_levels": "above 0.37 eV and below 3.06 eV", "formation_energy_in_r2scan_ev": 0.1, "bonds_of_the_added_Ti": "N at 1.84, O at 1.84, N at 1.88, N at 1.88 Å", "unpaired_electrons_tried_in_either_method": [0], "starts": {"HSE06": 1, "r²SCAN": 7}, "largest_force_ev_per_angstrom": 0.043, "relaxed_positions_of_atoms_that_moved_over_0.15_angstrom": {"N43": [2.64, 3.26, 3.8], "O60": [5.31, 2.46, 4.06]}}, {"charge": "−1", "unpaired_electrons": 1, "carriers": "on or beside the defect", "lowest_of_the_charges_tried_at_fermi_levels": "above 3.06 eV and below 4.47 eV", "formation_energy_in_r2scan_ev": 2.75, "correction_included_in_hse06_ev": 0.17, "bonds_of_the_added_Ti": "N at 1.90, N at 1.94, N at 1.99, O at 2.04, O at 2.50 Å", "atoms_with_most_spin": [{"atom": "Ti110", "spin": 0.88}], "unpaired_electrons_tried_in_either_method": [1], "starts": {"HSE06": 1, "r²SCAN": 9}, "largest_force_ev_per_angstrom": 0.021, "relaxed_positions_of_atoms_that_moved_over_0.15_angstrom": {"N4": [4.79, 2.96, 1.15], "N18": [0.98, 5.16, 3.84], "N19": [4.6, 0.76, 7.43], "N39": [3.91, 0.59, 2.35], "N43": [2.59, 3.35, 3.99], "O45": [4.06, 9.72, 0.5], "O47": [2.76, 5.35, 6.07], "O60": [5.25, 2.41, 4.18], "O66": [3.36, 4.94, 2.24], "Si83": [0.96, 3.41, 3.65], "Si85": [4.96, 1.57, 5.78], "Ti110": [3.79, 2.53, 2.76]}}, {"charge": "−2", "unpaired_electrons": 2, "carriers": "some trapped elsewhere in the film", "lowest_of_the_charges_tried_at_fermi_levels": "above 4.47 eV", "formation_energy_in_r2scan_ev": 6.5, "correction_included_in_hse06_ev": 0.73, "bonds_of_the_added_Ti": "N at 1.91, N at 1.95, N at 1.99, O at 2.04, O at 2.51 Å", "atoms_with_most_spin": [{"atom": "Ti110", "spin": 0.89}, {"atom": "Si95", "spin": 0.52, "from_the_added_atom_angstrom": 6.7, "bonds": "N at 1.76, N at 1.85, N at 1.87, O at 1.96 Å"}], "other_minima": [{"uncorrected_energy_over_this_in_hse06_ev": 0.32, "unpaired_electrons": 0}, {"uncorrected_energy_over_this_in_hse06_ev": 0.72, "unpaired_electrons": 0, "carriers": "on or beside the defect"}, {"uncorrected_energy_over_this_in_hse06_ev": 0.81, "unpaired_electrons": 2, "carriers": "on or beside the defect"}], "unpaired_electrons_tried_in_either_method": [0, 2], "starts": {"HSE06": 5, "r²SCAN": 16}, "largest_force_ev_per_angstrom": 0.009, "relaxed_positions_of_atoms_that_moved_over_0.15_angstrom": {"N4": [4.77, 2.99, 1.17], "N6": [0.07, 7.96, 3.78], "N18": [0.96, 5.25, 3.84], "N19": [4.59, 0.75, 7.43], "N22": [10.86, 10.35, 3.52], "N39": [3.9, 0.61, 2.35], "N43": [2.56, 3.41, 3.98], "O45": [4.05, 9.73, 0.48], "O46": [9.12, 8.07, 5.74], "O47": [2.75, 5.34, 6.09], "O60": [5.24, 2.41, 4.18], "O61": [7.1, 6.77, 5.21], "O66": [3.37, 4.98, 2.25], "Si80": [2.94, 5.18, 3.88], "Si83": [0.93, 3.5, 3.66], "Si85": [4.96, 1.56, 5.78], "Si95": [9.67, 9.05, 4.13], "Si109": [10.6, 6.23, 3.54], "Ti110": [3.76, 2.55, 2.77]}}]}